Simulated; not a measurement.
{"formula": "BaRuO3", "space_group": "P6_3/mmc", "property": "dilute substitutional solute", "of": {"solute": "Pt"}, "method": {"name": "r²SCAN supercell, relaxed in a fixed cell and corrected for its strain", "program": "dft", "known_error": "In pure non-magnetic metals, plain r²SCAN missed 22 measured heats of solution by 0.13 eV on average and up to 0.5, 32 changes of volume by 0.6 Å³ and up to 3.8, with transition metals' the worst, and 18 bindings with a vacancy by 0.07 eV and up to 0.2, and all three heats at saturation were 0.3 to 0.7 eV too high; no compound was checked; no magnet was checked in this functional."}, "notes": ["One atom of Pt took the place of one of Ru or O or Ba in an antiferromagnetic supercell of 60 atoms that repeats every 9.5 Å, and the atoms were relaxed in the fixed cell. Each of five unlike sites was calculated.", "An element's sites are numbered in the order in which the structure lists them.", "The remaining notes are on the crystal's structure and ground state.", "Without a U, r²SCAN can turn an insulating oxide or halide with moments into a metal.", "r²SCAN can give a metal moments that are too large, or that the real one lacks, and can choose the wrong order."], "caution": "The crystal's structure or ground state is in some doubt; see the notes after the results.", "values": {"replaces": "Ru", "heat_of_solution_from_its_element_eV": 0.42, "chemical_potential_of_the_replaced_atom_for_that_heat_from_its_element_eV": -1.73, "heat_of_solution_at_saturation_eV": 0.61, "change_of_volume_Å3_per_solute_atom": 3.0}, "structure": {"cell": {"a": 5.748, "c": 9.539}, "sites": [["Ba", "2a", 0, 0, 0], ["Ba", "2c", "1/3", "2/3", 0.25], ["Ru", "4f", "1/3", "2/3", 0.6152], ["O", "6g", 0.5, 0, 0], ["O", "6h", 0.821, 0.642, 0.25]], "relaxed_in": "r²SCAN", "starting_structure": "a calculated one from the Materials Project"}, "ground_state": {"method": "r²SCAN", "program": "dft", "energy_above_hull_meV_per_atom": 0, "magnetic_order": "antiferromagnetic"}, "notes_on_the_results": {"notes": ["Its heat of solution on Ru is 0.42 eV, counted from fcc Pt (space group Fm-3m). That is for the growth of the host that favours the solute most, with a chemical potential, counted from the element at 0 K, of −1.73 eV for Ru, in equilibrium with O₂ gas at 1000 K and 1 bar and solid Ba₅Ru₃O₁₂ (structure by analogy). The heat would be 2.93 eV on O2, 3.94 eV on Ba2, 4.06 eV on Ba1 and 4.36 eV on O1, in the growth that favours each. So those differences needn't be site preferences. The Pt prefers the site of Ru to that of O2 by 3.49 eV where the host is grown poorest in Ru, the site of Ru to that of O2 by 0.78 eV where it is poorest in O, and the site of Ru to that of O2 by 3.22 eV where it is poorest in Ba. At saturation the heat on Ru is 0.61 eV, with chemical potentials, counted from the elements at 0 K, of −0.14 eV for Pt and −1.68 eV for Ru, in equilibrium with O₂ gas at 1000 K and 1 bar, solid BaPt₂O₄ from our own calculations and solid Ba₂₀PtRu₁₁O₄₈ from the Materials Project. That heat depends on how stable solid BaPt₂O₄ really is, for which only a predicted structure was used. The higher the heat at saturation, the less dissolves.", "With the Pt on Ru, relaxing moves the nearest atoms: 6 O by 0.02 Å outwards on average. The Pt stays on the site, and as nearest neighbours has 6 O at 2.01 Å. By the cell's stress and the host's bulk modulus, each atom of Pt would swell the crystal by 3.0 Å³, or 22% of a mean atom's volume. The Pt itself has next to no moment. The cell has a net moment of 0.99 μB.", "On O2 the Pt would change the volume by +6.9 Å³, ends 0.75 Å off the site, has next to no moment, and has 2 O at 2.44 Å and 2 Ru at 2.55 Å. On Ba2 it would change the volume by +0.6 Å³, ends 1.09 Å off the site, has next to no moment, and has 2 O at 2.00 Å. On Ba1 it would change the volume by +2.1 Å³, ends 0.79 Å off the site, has a moment of 0.67 μB, and has 3 O at 2.12 to 2.24 Å. On O1 it would change the volume by +16.7 Å³, ends 0.73 Å off the site, has a moment of 0.14 μB, and has 2 Ru at 2.37 Å, 2 O at 2.43 to 2.51 Å and 2 Ba at 2.81 Å.", "No site between the atoms was calculated. Each cell was relaxed again after the Pt had been pushed 0.3 Å off its place, so that no symmetry could hold it. That lowered the cell's energy by 0.80 eV for the lone Pt on Ba2, 0.86 eV for the lone Pt on Ba1 and 0.93 eV for the lone Pt on O1, and the results above are for those forms. A lower form may still have been missed. Zero-point motion and the entropy of vibrations are left out.", "The remaining notes are on the crystal's structure and ground state.", "The Ru ions lie on a symmetry axis and, by a rough count from the net moment, may have their d level partly filled, and no run started from a Jahn–Teller distortion that alternates from ion to ion. So r²SCAN could have missed a gap that needs such a distortion, or an order of the orbitals or charges.", "The ground state leaves out spin–orbit coupling, which is strong on Ru, and can change or remove the moments, and with them the order and any gap."]}, "run_times": {"this_property": ["Choice of a supercell: 1 s on 16 vCPUs (AMD EPYC).", "r²SCAN single point (20 atoms, 648 k-points, spin-polarised): 86 s on 4 vCPUs (Intel Xeon 6975P-C).", "r²SCAN single point, 26 runs (spin-polarised): from 29 s (20 atoms, 648 k-points) to 11 min (60 atoms, 6×6×6 k-mesh) on 16 vCPUs (AMD EPYC), summing to 62 min.", "r²SCAN relaxation in a fixed cell, 18 runs (60 atoms, 3×3×3 k-mesh, spin-polarised): from 43 s (5 steps) to 7.7 min (14 steps) on 16 vCPUs (AMD EPYC), summing to 42 min.", "Together these used 28 vCPU-hours.", "Its runs, timed or not, include those on the perfect crystal, but not any shared ones behind its elements' energies and its competing phases."]}}